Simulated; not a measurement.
{"material": "amorphous SiO₂/largely crystalline HfO₂ with an oxide layer of 75% Sc and 25% Y", "family": "dipole layers between amorphous silica and largely crystalline hafnia", "design": {"dopant": "Y", "codopant": "Sc", "share": 75}, "added_cations_1e14_per_cm2": {"Sc": 5.44, "Y": 1.81}, "method": "Learned potentials made this structure. NEP89 quenched the two films, and PET-MAD relaxed them, and then, with every mass set to 25 u, melted the middle of the stack at 5000 K, held it at 3200 K for 4.5 ps, cooled it to 1400 K in 9 ps and then to 100 K, and relaxed it. r²SCAN at 500 eV (PAW, Γ point, dipole correction) then relaxed it for up to 12 steps, towards 0.12 eV/Å. Atoms tagged 0 stayed where the potentials put them, and those tagged 2 moved as one body. The undoped stacks' and crystalline oxides' values were calculated beforehand in the DFT code, with the same PAW files. A threshold shift is the vacuum step of a blank, which is the same stack with a layer of HfO₂, less this stack's.", "check_against_measurements": "This method missed its check: for six elements, differences between mean shifts were 0.32 V off, where 0.25 was allowed and predicting no change gives 0.44. That supports a large change's direction, and not its size. The other quantities are unchecked. Measured with Sc alone, in other stacks: −0.05 V for a whole film of its oxide, with fixed charge taken out (Adachi et al., ECS Transactions 11(4), 157, 2007). Measured with Y alone, in other stacks: −0.14 V for 0.1 nm of its oxide, and −0.22 V for 0.7 nm (Zheng et al., IEEE Transactions on Electron Devices, 2022).", "limits": "There is no silicon channel, gate metal or fixed charge, and the layer was put at the interface by hand. The potentials have no explicit long-range electrostatics. PET-MAD's energies favour large dipoles more than r²SCAN's do, so it probably exaggerates differences between layers. The slab's free faces can set its gap. The melt's height is fixed by an assumed volume for each oxide, which the added thickness mostly repeats.", "note": "This is one small glass. Its step scatters from glass to glass by 0.6 to 1.2 V, depending on the layer, so only the mean of many is a prediction. A state's shares are as the DFT code divides it among the atoms, and another division would give other shares.", "zero_of_the_shifts": "The blank only adds HfO₂ to HfO₂, which should shift nothing, yet its vacuum step lies 0.26 ± 0.05 V from that of the stack with no layer, for an unknown cause. So the zero of these shifts is unsure by about that much, and those from the blank were mostly more negative than the measured ones. This layer's mean shift is negative from the blank and positive from the stack with no layer, so the calculation doesn't show which way it moves a threshold.", "threshold_shift_of_all_cells_V": {"mean": -0.136, "standard_error": 0.066, "cells": 128, "mean_from_the_stack_with_no_layer": 0.129}, "r2SCAN": {"vacuum_step_hafnia_less_silica_eV": -0.675, "slab_gap_eV": 4.196, "highest_filled_state_shares": {"Si": 0.0, "O": 0.94, "Hf": 0.04, "Sc": 0.01, "Y": 0.01}, "lowest_empty_state_shares": {"Si": 0.0, "O": 0.39, "Hf": 0.59, "Sc": 0.01, "Y": 0.0}, "threshold_shift_V": -0.718, "largest_force_left_eV_per_angstrom": 0.091, "dopants": {"Sc": {"effective_coordination_number": 4.67, "oxygen_bond_angstrom": 2.067, "share_of_its_oxygens_on_Si": 0.26, "share_of_its_oxygens_on_Hf": 0.78}, "Y": {"effective_coordination_number": 5.8, "oxygen_bond_angstrom": 2.322, "share_of_its_oxygens_on_Si": 0.0, "share_of_its_oxygens_on_Hf": 1.0}}, "Si_O_Si_bridges": 47, "oxygens_on_one_Si": 3, "O_O_bonds": 0}, "structure_from_the_learned_potentials": {"cell_angstrom": [10.5, 10.5, 29.0], "elements": "Si O O O O O O O O O Si Si O Si O O O O O Si O O Si Si Si O O Si O O O O O Si Si Si Si O O O Si O Si O O Si O Si O O O O O O O Si Si O O Si O Si Si O O Si O O O O O Si Hf Hf O Hf Hf O O O Hf O Hf O O O O O O O O O O O Hf Hf O O O O O O O O O O O Hf O O O Hf O Hf Hf O Hf O O Hf O Hf Hf O O Hf O O Hf O O Hf Hf O Hf O O O Hf O Hf O O Hf O Sc O Y O O O Sc Sc O Y Sc O Sc O O O O Sc O", "tags": "01001000000011111010000110011010001111010101011010101011001001100001111011121212221222222221112211222112122112121211121212221112211121211112122111111111111111111111", "positions_angstrom": [[1.001, 0.464, 6.344], [0.78, 9.153, 10.043], [0.733, 9.462, 5.717], [10.414, 1.648, 6.002], [2.775, 8.574, 11.831], [9.079, 9.995, 8.681], [3.467, 5.588, 7.556], [7.79, 6.24, 5.356], [2.524, 7.428, 5.731], [0.857, 7.606, 7.669], [3.625, 1.691, 6.807], [9.263, 5.832, 5.938], [7.047, 0.972, 12.178], [4.237, 9.198, 11.667], [1.6, 2.555, 11.702], [7.852, 3.502, 12.297], [7.619, 6.737, 11.367], [1.061, 4.887, 7.905], [1.009, 10.414, 12.293], [0.24, 6.236, 8.298], [2.949, 3.075, 7.294], [9.174, 3.035, 8.035], [0.988, 7.881, 6.066], [7.719, 5.1, 11.614], [2.356, 3.978, 11.352], [4.939, 6.402, 5.408], [7.831, 2.153, 5.978], [0.559, 1.344, 11.619], [10.48, 6.337, 9.881], [4.55, 7.909, 7.488], [4.996, 1.595, 10.613], [6.599, 3.22, 8.035], [0.977, 0.293, 7.95], [2.572, 4.368, 8.168], [8.169, 2.046, 11.709], [0.086, 10.335, 9.176], [0.107, 6.154, 11.492], [7.341, 9.094, 10.535], [10.41, 6.859, 5.346], [5.409, 8.111, 12.129], [3.802, 6.824, 6.523], [8.091, 2.158, 10.109], [9.294, 2.764, 6.412], [7.718, 4.666, 9.993], [5.089, 1.95, 6.14], [6.521, 7.761, 10.956], [2.742, 4.064, 9.758], [7.906, 3.385, 9.012], [1.522, 1.563, 14.804], [3.947, 0.714, 8.041], [4.561, 10.461, 12.64], [9.305, 6.053, 7.563], [0.14, 1.153, 10.094], [6.349, 5.993, 7.518], [1.389, 5.21, 11.744], [5.436, 1.284, 12.19], [7.565, 9.588, 9.012], [6.233, 4.165, 5.581], [0.364, 7.647, 12.12], [6.339, 5.727, 5.911], [6.504, 0.295, 8.786], [4.966, 0.507, 9.33], [1.203, 8.929, 11.599], [2.498, 0.951, 5.896], [7.126, 8.416, 7.992], [6.422, 2.822, 6.448], [9.533, 4.225, 5.686], [9.353, 5.346, 12.166], [5.606, 7.151, 9.778], [3.652, 4.087, 12.284], [4.457, 9.659, 10.122], [5.906, 7.376, 8.223], [1.946, 3.748, 19.301], [5.187, 3.48, 19.374], [3.615, 3.739, 15.53], [8.806, 7.09, 23.225], [5.298, 8.29, 19.384], [1.802, 8.345, 21.641], [1.113, 3.581, 17.414], [1.805, 0.37, 21.836], [3.554, 9.757, 22.125], [5.304, 8.345, 21.643], [8.8, 3.301, 19.575], [0.058, 5.941, 23.649], [3.554, 3.134, 23.596], [8.805, 5.618, 21.839], [0.055, 8.38, 23.598], [5.303, 3.094, 21.64], [7.05, 3.133, 23.595], [7.054, 8.383, 23.6], [3.556, 0.694, 23.649], [7.071, 4.194, 19.976], [10.241, 6.834, 19.206], [7.144, 4.328, 15.714], [3.555, 4.506, 22.125], [0.055, 9.755, 22.127], [8.967, 6.702, 16.848], [1.437, 6.1, 16.13], [0.055, 3.132, 23.594], [7.054, 0.693, 23.654], [1.805, 3.095, 21.64], [3.992, 0.875, 16.335], [0.054, 4.095, 20.012], [3.555, 5.943, 23.652], [3.64, 4.503, 20.12], [8.804, 8.345, 21.643], [5.306, 0.369, 21.835], [8.786, 8.114, 19.48], [6.549, 9.2, 14.886], [5.304, 5.62, 21.836], [4.425, 6.086, 14.556], [7.054, 9.756, 22.129], [3.917, 7.273, 18.48], [1.806, 7.09, 23.223], [7.105, 0.298, 18.327], [5.459, 9.652, 17.908], [0.133, 10.381, 17.986], [8.804, 0.369, 21.84], [1.914, 5.626, 18.661], [5.305, 1.84, 23.223], [5.381, 4.735, 17.851], [8.804, 1.841, 23.225], [5.304, 7.09, 23.225], [7.053, 5.944, 23.649], [7.038, 7.056, 19.069], [0.183, 5.614, 17.471], [8.583, 9.307, 17.744], [0.055, 0.693, 23.65], [1.806, 1.842, 23.223], [10.365, 9.582, 19.909], [8.078, 6.861, 14.358], [7.117, 5.7, 17.352], [7.053, 4.506, 22.124], [7.115, 9.563, 20.008], [0.056, 4.506, 22.124], [1.82, 0.928, 18.015], [8.842, 4.25, 17.779], [5.28, 2.169, 13.545], [8.367, 8.379, 15.676], [1.807, 5.62, 21.833], [2.405, 2.272, 16.351], [3.551, 8.384, 23.595], [8.804, 3.095, 21.641], [4.724, 4.225, 13.907], [3.494, 2.642, 18.461], [5.591, 0.456, 15.252], [9.867, 1.147, 16.553], [3.546, 5.891, 16.676], [6.21, 7.029, 16.297], [6.985, 1.19, 16.437], [1.105, 8.789, 17.595], [8.304, 4.722, 14.199], [3.872, 0.538, 18.394], [8.699, 1.522, 18.816], [1.856, 7.832, 19.353], [8.459, 2.647, 16.453], [9.253, 2.999, 14.733], [6.086, 7.194, 14.262], [9.615, 1.587, 12.374], [3.64, 9.574, 19.926], [6.516, 5.234, 12.947], [5.726, 1.553, 19.076], [10.19, 0.989, 14.618], [9.607, 9.562, 14.838]]}, "structure_after_r2SCAN": {"cell_angstrom": [10.5, 10.5, 29.0], "elements": "Si O O O O O O O O O Si Si O Si O O O O O Si O O Si Si Si O O Si O O O O O Si Si Si Si O O O Si O Si O O Si O Si O O O O O O O Si Si O O Si O Si Si O O Si O O O O O Si Hf Hf O Hf Hf O O O Hf O Hf O O O O O O O O O O O Hf Hf O O O O O O O O O O O Hf O O O Hf O Hf Hf O Hf O O Hf O Hf Hf O O Hf O O Hf O O Hf Hf O Hf O O O Hf O Hf O O Hf O Sc O Y O O O Sc Sc O Y Sc O Sc O O O O Sc O", "tags": "01001000000011111010000110011010001111010101011010101011001001100001111011121212221222222221112211222112122112121211121212221112211121211112122111111111111111111111", "positions_angstrom": [[1.001, 0.464, 6.344], [0.786, 9.172, 10.043], [0.733, 9.462, 5.717], [10.414, 1.648, 6.002], [2.792, 8.607, 11.824], [9.079, 9.995, 8.681], [3.467, 5.588, 7.556], [7.79, 6.24, 5.356], [2.524, 7.428, 5.731], [0.857, 7.606, 7.669], [3.625, 1.691, 6.807], [9.263, 5.832, 5.938], [7.068, 1.007, 12.171], [4.255, 9.22, 11.652], [1.63, 2.604, 11.654], [7.866, 3.547, 12.258], [7.698, 6.776, 11.257], [1.061, 4.887, 7.905], [1.045, 10.469, 12.253], [0.24, 6.236, 8.298], [2.949, 3.075, 7.294], [9.174, 3.035, 8.035], [0.988, 7.881, 6.066], [7.752, 5.142, 11.555], [2.406, 4.021, 11.342], [4.939, 6.402, 5.408], [7.831, 2.153, 5.978], [0.59, 1.394, 11.582], [10.511, 6.364, 9.876], [4.55, 7.909, 7.488], [5.005, 1.615, 10.592], [6.599, 3.22, 8.035], [0.977, 0.293, 7.95], [2.572, 4.368, 8.168], [8.182, 2.086, 11.697], [0.083, 10.347, 9.179], [0.155, 6.19, 11.482], [7.326, 9.13, 10.537], [10.41, 6.859, 5.346], [5.424, 8.126, 12.097], [3.802, 6.824, 6.523], [8.086, 2.163, 10.097], [9.294, 2.764, 6.412], [7.74, 4.686, 9.948], [5.089, 1.95, 6.14], [6.545, 7.77, 10.934], [2.775, 4.087, 9.747], [7.906, 3.385, 9.012], [1.579, 1.711, 14.623], [3.947, 0.714, 8.041], [4.598, 10.482, 12.62], [9.305, 6.053, 7.563], [0.146, 1.182, 10.069], [6.349, 5.993, 7.518], [1.444, 5.258, 11.733], [5.456, 1.317, 12.165], [7.565, 9.588, 9.012], [6.233, 4.165, 5.581], [0.388, 7.678, 12.123], [6.339, 5.727, 5.911], [6.504, 0.295, 8.786], [4.972, 0.518, 9.324], [1.218, 8.966, 11.599], [2.498, 0.951, 5.896], [7.126, 8.416, 7.992], [6.422, 2.822, 6.448], [9.533, 4.225, 5.686], [9.389, 5.374, 12.114], [5.606, 7.156, 9.775], [3.724, 4.128, 12.236], [4.456, 9.673, 10.108], [5.906, 7.376, 8.223], [2.011, 3.88, 19.11], [5.244, 3.616, 19.198], [3.671, 3.853, 15.43], [8.875, 7.235, 23.034], [5.361, 8.435, 19.2], [1.871, 8.49, 21.45], [1.159, 3.737, 17.226], [1.874, 0.515, 21.645], [3.624, 9.902, 21.934], [5.374, 8.49, 21.452], [8.866, 3.459, 19.396], [0.127, 6.086, 23.458], [3.624, 3.279, 23.405], [8.874, 5.763, 21.648], [0.124, 8.525, 23.407], [5.372, 3.239, 21.448], [7.12, 3.278, 23.404], [7.123, 8.528, 23.409], [3.625, 0.839, 23.458], [7.138, 4.351, 19.775], [10.307, 7.014, 18.969], [7.132, 4.437, 15.549], [3.624, 4.65, 21.934], [0.124, 9.9, 21.936], [9.021, 6.791, 16.628], [1.481, 6.247, 15.936], [0.125, 3.277, 23.403], [7.123, 0.838, 23.463], [1.874, 3.24, 21.449], [3.98, 0.98, 16.198], [0.12, 4.259, 19.814], [3.625, 6.088, 23.461], [3.697, 4.638, 19.93], [8.873, 8.49, 21.452], [5.376, 0.514, 21.644], [8.852, 8.27, 19.314], [6.608, 9.304, 14.747], [5.373, 5.764, 21.645], [4.488, 6.168, 14.447], [7.124, 9.9, 21.938], [3.992, 7.399, 18.323], [1.876, 7.235, 23.032], [7.153, 0.431, 18.147], [5.514, 9.788, 17.706], [0.217, 10.536, 17.838], [8.873, 0.514, 21.649], [1.984, 5.764, 18.46], [5.375, 1.985, 23.032], [5.44, 4.88, 17.691], [8.874, 1.986, 23.034], [5.374, 7.235, 23.034], [7.122, 6.089, 23.458], [7.114, 7.204, 18.904], [0.247, 5.737, 17.274], [8.665, 9.444, 17.566], [0.125, 0.838, 23.459], [1.875, 1.987, 23.032], [10.434, 9.727, 19.73], [8.119, 7.017, 14.18], [7.173, 5.834, 17.233], [7.123, 4.651, 21.933], [7.176, 9.707, 19.817], [0.125, 4.651, 21.933], [1.844, 1.17, 17.952], [8.88, 4.378, 17.588], [5.297, 2.215, 13.505], [8.428, 8.52, 15.514], [1.877, 5.765, 21.642], [2.437, 2.403, 16.194], [3.62, 8.529, 23.404], [8.873, 3.24, 21.45], [4.825, 4.313, 13.85], [3.573, 2.814, 18.247], [5.599, 0.513, 15.157], [9.936, 1.31, 16.43], [3.576, 5.996, 16.543], [6.283, 7.166, 16.18], [7.024, 1.301, 16.257], [1.274, 9.014, 17.421], [8.385, 4.881, 14.127], [3.919, 0.692, 18.235], [8.703, 1.692, 18.638], [1.935, 7.971, 19.171], [8.475, 2.769, 16.304], [9.33, 3.159, 14.622], [6.131, 7.312, 14.166], [9.643, 1.646, 12.331], [3.713, 9.711, 19.743], [6.563, 5.324, 12.838], [5.764, 1.679, 18.887], [10.244, 1.138, 14.51], [9.653, 9.71, 14.678]]}, "run_times": ["melt and quench of 2 cells with the learned potential PET-MAD, 64 runs (164 atoms): 3,015 to 5,520 s each on 4 vCPUs (AMD EPYC, Intel Xeon).", "r²SCAN relaxation, 128 runs (164 atoms): 101 to 997 s each on 16 vCPUs (AMD EPYC, Intel Xeon).", "HSE06 single point, 4 runs (164 atoms): 421 to 898 s each on 16 vCPUs (AMD EPYC, Intel Xeon)."]}